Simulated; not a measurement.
{"formula": "CeSnCl6", "space_group": "P-31c", "property": "orbital make-up of the electronic states", "method": {"name": "r²SCAN+rVV10, with Löwdin's projections of the states", "program": "our DFT code", "known_error": "In our tests on 61 crystals, our DFT code and VASP agreed within 0.05 eV on a centre and 1 point on a share nine times in ten, but another choice of orbitals often changes a share by 10 to 60% of itself, and typically moves a centre by 0.1 eV, or by 0.3 for an early metal's d and 0.7 for a metal's p."}, "notes": ["Our DFT code projects the states on free atoms' orbitals, made orthogonal by Löwdin's method, and our own script averages over energy, so counts and shares are approximate.", "A shell's centre is the mean energy of the middle 80% of its filled states, over all its element's atoms, and its marks are the means around their 10% and 90% points. Its count includes its share of the bonds, so a formally empty shell has one too.", "Energies are from the valence-band top, and states are counted down to −12 eV, or −17 for Ce 5d, Sn 5s, Sn 5p and Cl 3p. A shell may have gaps between its marks, so its centre is a mean and needn't be a level. Weight in a distant band can pull a mark far out, and the centre too.", "The shares of the highest filled and the lowest empty state are means over any states that are degenerate with them. Those within 0.3 eV can differ, since a flatter band nearby can outweigh that state.", "The rest of the states lies in shells that aren't named, such as most elements' outer s, or in no orbital, as between the atoms. Most metals' empty p shells aren't projected on, so their neighbours' counts and shares take in part of that weight.", "The d shell of Ce is wide enough to take in part of the neighbours' states, so its weight in the filled states can be too high.", "These states are calculated without spin–orbit coupling, which would split Ce 4f and Sn 5p."], "caution": "The crystal's structure or ground state is in some doubt; see the notes after the results.", "structure": {"cell": {"a": 6.558, "c": 12.457}, "sites": [["Ce", "2c", "1/3", "2/3", 0.25], ["Sn", "2b", 0, 0, 0], ["Cl", "12i", -0.0026, 0.3445, 0.1276]], "relaxed_in": "r²SCAN+rVV10", "starting_structure": "a calculated one, made by putting other elements into a structure from the Materials Project or the Crystallography Open Database and relaxing it with the learned potential PET-OMat"}, "values": {"filled_shells": {"Ce 5d": {"electrons_per_atom": 1.9, "centre_eV": null, "lower_mark_eV": null, "upper_mark_eV": -2.1}, "Ce 4f": {"electrons_per_atom": 1.0, "centre_eV": -1.75, "lower_mark_eV": -3.0, "upper_mark_eV": -0.3}, "Sn 5s": {"electrons_per_atom": 1.9, "centre_eV": -4.68, "lower_mark_eV": -8.0, "upper_mark_eV": -0.3}, "Sn 5p": {"electrons_per_atom": 1.3, "centre_eV": null, "lower_mark_eV": null, "upper_mark_eV": -2.9}, "Cl 3p": {"electrons_per_atom": 5.3, "centre_eV": -2.66, "lower_mark_eV": -4.0, "upper_mark_eV": -1.8}}, "shares_within_0.3_eV_of_the_valence_band_top_percent": {"Cl 3p": 48, "Sn 5s": 29, "Ce 4f": 17, "Ce 5d": 3, "the rest": 3}, "shares_within_0.3_eV_of_the_conduction_band_bottom_percent": {"Ce 4f": 96, "Cl 3p": 3}, "shares_of_the_highest_filled_state_percent": {"Cl 3p": 41, "Ce 4f": 32, "Sn 5s": 25, "the rest": 2}, "shares_of_the_lowest_empty_state_percent": {"Ce 4f": 100}}, "ground_state": {"method": "r²SCAN+rVV10", "program": "our DFT code", "energy_above_hull_meV_per_atom": 115, "magnetic_order": "none"}, "notes_on_the_results": {"notes": ["Part of Ce 5d lies far down, among the s bands, which pull its lower mark down to −15.0 eV, and can pull its centre too, which comes out at −5.00 eV, so neither is given as a value.", "Part of Sn 5p lies far down, among the s bands, which pull its lower mark down to −14.8 eV, and can pull its centre too, which comes out at −5.51 eV, so neither is given as a value.", "The remaining notes are on the crystal's structure and ground state.", "In r²SCAN+rVV10, a gap as narrow as this crystal's is often half the real one, or less."]}, "run_times": {"this_property": ["Our DFT code, r²SCAN+rVV10 single point with density of states (16 atoms, 75 k-points, 500-point k-mesh for the density of states): 46 s on 16 vCPUs (Intel Xeon)."]}}